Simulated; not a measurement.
{"formula": "InZrS2", "space_group": "R3m", "property": "electric field gradients and quadrupole couplings", "method": {"name": "r²SCAN", "program": "dft", "known_error": "In our tests on 74 crystals, 83 quadrupole couplings of various elements lay typically 10% from the measured ones, and within 25% four times in five, though small ones can be far off."}, "notes": ["The gradients are for atoms at rest. Vzz is the tensor's principal value of largest size. A coupling is the size of eQVzz/h, for the isotope's tabulated quadrupole moment Q (Stone, IAEA, INDC(NDS)-0833, 2021). A site's number counts its element's sites in the structure's order.", "Spin–orbit coupling is left out, which can move the gradients at and beside In. In our tests it moved some heavy elements' by next to nothing, and Bi's in Bi₂Se₃ by over half."], "caution": "Some of these results are doubtful; see the notes after them.", "values": {"sites": {"In": {"Vzz_1e21_V_per_m2": 11.7, "asymmetry": 0.0, "Vzz_axis": "along c", "isotope": "115In", "quadrupole_coupling_size_MHz": 218, "highest_NQR_line_MHz": 36.4}, "Zr": {"Vzz_1e21_V_per_m2": -2.25, "asymmetry": 0.0, "isotope": "91Zr", "quadrupole_coupling_size_MHz": 9.58, "highest_NQR_line_MHz": 2.87}, "S1": {"Vzz_1e21_V_per_m2": 1.48, "asymmetry": 0.0, "isotope": "33S", "quadrupole_coupling_size_MHz": 2.48, "highest_NQR_line_MHz": 1.24}, "S2": {"Vzz_1e21_V_per_m2": 1.89, "asymmetry": 0.0, "isotope": "33S", "quadrupole_coupling_size_MHz": 3.17, "highest_NQR_line_MHz": 1.58}}}, "structure": {"cell": {"a": 3.595, "c": 25.188}, "sites": [["In", "3a", 0, 0, 0], ["Zr", "3a", 0, 0, 0.1633], ["S", "3a", 0, 0, 0.5571], ["S", "3a", 0, 0, 0.769]], "relaxed_in": "r²SCAN", "starting_structure": "a calculated one from the Alexandria database"}, "ground_state": {"method": "r²SCAN", "program": "dft", "energy_above_hull_meV_per_atom": 46, "magnetic_order": "none"}, "notes_on_the_results": {"notes": ["By Löwdin's projections, In's p orbital along the axis of Vzz holds 0.28 electrons, and the two across it 0.47 each on average. These counts move charge from anions to cations, so they compare only between sites with like neighbours, and to about 0.03 electron. In our tests an imbalance of under 0.2 electron followed the gradient poorly.", "At Zr, S1 and S2, a coarser mesh of k-points may change the gradient by up to a quarter, or by 0.04 × 10²¹ V/m² where it is small.", "The remaining notes are on the crystal's structure and ground state.", "Another structure of this formula, one from Alexandria in space group P-3m1, lies 9 meV per atom below the crystal."]}, "run_times": {"this_property": ["r²SCAN single point with electric field gradients, 2 runs (4 atoms): 12 s (5,488 k-points) and 15 s (12,250 k-points) on 16 vCPUs.", "r²SCAN single point (4 atoms, 2,700 k-points): 47 s on 4 vCPUs (Intel Xeon).", "Together these used 10 vCPU-minutes."]}}